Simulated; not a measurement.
{"formula": "FeNi3Pt", "space_group": "P-1", "property": "plasma frequency and Fermi velocity", "method": {"name": "r²SCAN", "program": "The DFT code and BoltzTraP2 26.3.1", "known_error": "In our tests on 28 metals, its plasma frequencies missed the measured ones by 13% in the median and were mostly too high, most of all in the magnets Fe and FeSn, at 1.7 and 2.6 times the measured."}, "notes": ["BoltzTraP2 interpolated the bands from 8104 irreducible k-points. The sums over the Fermi surface are at 300 K, without spin–orbit coupling. The plasma frequency is Drude's, unscreened. All electrons are taken to have one mean free path λ, which isn't calculated. Correlations that make electrons heavier are left out.", "These are the figures of the magnetic order that is given, and can change much with that order.", "The remaining notes are on the crystal's structure and ground state.", "r²SCAN puts the magnetic metals Cr, Fe and Co too low in energy beside many of their compounds, so one that has been made can seem unstable, most of all where that element is among its competing phases.", "r²SCAN can give a metal moments that are too large, or that the real one lacks, and can choose the wrong order."], "structure": {"cell": {"a": 4.435, "b": 4.442, "c": 6.777, "alpha": 70.75, "beta": 71.01, "gamma": 80.65}, "sites": [["Fe", "2i", 0.1733, 0.2367, 0.4447], ["Ni", "2i", 0.254, 0.757, 0.7444], ["Ni", "2i", 0.3579, 0.2447, 0.0504], ["Ni", "2i", 0.4453, 0.7483, 0.3573], ["Pt", "2i", 0.0478, 0.7346, 0.1591]], "relaxed_in": "r²SCAN", "starting_structure": "a calculated one from the Alexandria database"}, "values": {"plasma_frequency_eV": 5.05, "rms_fermi_velocity_1e5_m_per_s": 3.69, "resistivity_times_mean_free_path_1e-16_ohm_m2": 10.6, "lowest_plasma_frequency_eV": 4.94, "highest_plasma_frequency_eV": 5.12, "resistivity_times_mean_free_path_along_best_axis_1e-16_ohm_m2": 9.99, "resistivity_times_mean_free_path_along_worst_axis_1e-16_ohm_m2": 11.7, "spin_polarisation_of_current_percent": 73}, "ground_state": {"method": "r²SCAN", "program": "dft", "energy_above_hull_meV_per_atom": 66, "magnetic_order": "ferromagnetic"}, "notes_on_the_results": {"notes": ["The plasma frequency is 5.12 eV at 16° from [110], 5.10 at 4° from [1−1−1] and 4.94 at 15° from [1−11], with a root mean square of 5.05.", "The resistivity times λ is 9.99 × 10⁻¹⁶ Ω m² at 2° from [011], 10.3 at 20° from [11−1] and 11.7 at 18° from the normal to the bc plane, with a harmonic mean of 10.6.", "The mean plasma frequency is 4.70 eV for the majority spin and 1.86 eV for the minority spin, which add in squares. In these sums the two spins have 0.14 and 0.71 states per eV and atom, with root-mean-square velocities of 8.41 and 1.48 × 10⁵ m/s. With one relaxation time, the current's spin polarisation is 73%, in favour of the majority spin."]}, "run_times": {"this_property": ["r²SCAN single point with band energies, 36 runs (10 atoms, 847 k-points, spin-polarised): from 30 s to 2.8 min (both of those: bands at 368 k-points) on 16 vCPUs, summing to 54 min.", "BoltzTraP2, band interpolation and Boltzmann transport, 3 runs (10 atoms): from 34 s (16 bands, 338 irreducible k-points) to 61 s (17 bands, 2,594 irreducible k-points) on 4 vCPUs (Intel Xeon), summing to 2.3 min.", "BoltzTraP2, band interpolation and Boltzmann transport (10 atoms, 17 bands, 8,104 irreducible k-points): 2.7 min on 32 vCPUs (AMD EPYC).", "Together these used 16 vCPU-hours."]}}